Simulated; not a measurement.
{"formula": "InSb(P2O7)2", "space_group": "Pna2_1", "property": "relaxed structure and formation energy", "method": {"name": "r²SCAN", "program": "dft", "known_error": "On oxides and halides in our tests, it missed measured formation enthalpies by 0.07 eV per atom and volumes by 1% on average. Its competing phases and elements may have used any of our builds. Put on one zero, their energies agreed within 0.13 meV per atom in nine of ten, but about one magnetic run in fifty ended in another state."}, "notes": ["A learned potential took the relaxation's first steps, and DFT finished it. No distortion of lower symmetry was looked for, except any that an order of spins or orbitals brings, so the crystal may be unstable against one.", "The values with spin–orbit coupling rest on a further run, with no atom moved. All the others leave it out.", "The hull is built from a list of measured and predicted phases of these elements, in the same method. Most of those were relaxed by a learned potential and then loosely by DFT, which in a few left the potential's cell as it was.", "A label such as P1 counts that element's sites, in the structure's order.", "Our list of phases has no other structure of this formula, so none was compared.", "The gap in r²SCAN is typically 20 to 30% too narrow, by our tests."], "structure": {"cell": {"a": 7.955, "b": 16.154, "c": 7.999}, "sites": [["In", "4a", 0.0167, 0.1261, -0.0008], ["Sb", "4a", 0.0191, 0.3773, 0.5012], ["P", "4a", 0.0885, 0.5672, 0.6245], ["P", "4a", 0.0962, 0.8136, 0.897], ["P", "4a", 0.1064, 0.3294, 0.8858], ["P", "4a", 0.1252, 0.0753, 0.5965], ["O", "4a", 0.0053, 0.3216, 0.7183], ["O", "4a", 0.0206, 0.4101, 0.9675], ["O", "4a", 0.0194, 0.0042, 0.5418], ["O", "4a", 0.0346, 0.4244, 0.2741], ["O", "4a", 0.0547, 0.1586, 0.5108], ["O", "4a", 0.068, 0.2559, 0.9926], ["O", "4a", 0.0742, 0.7194, 0.8857], ["O", "4a", 0.1006, 0.855, 0.7317], ["O", "4a", 0.1279, 0.4746, 0.5991], ["O", "4a", 0.1428, 0.094, 0.7788], ["O", "4a", 0.1972, 0.567, 0.0174], ["O", "4a", 0.2126, 0.8519, 0.3611], ["O", "4a", 0.2433, 0.3297, 0.496], ["O", "4a", 0.2461, 0.6163, 0.637]], "relaxed_in": "r²SCAN", "before_relaxation": {"source": "a calculated one from the Materials Project", "space_group": "Pna2_1", "cell": {"a": 8.088, "b": 16.39, "c": 8.123}, "sites": [["In", "4a", 0.0136, 0.1273, 0], ["Sb", "4a", 0.0141, 0.3778, 0.4991], ["P", "4a", 0.0906, 0.5669, 0.62], ["P", "4a", 0.1006, 0.8135, 0.8982], ["P", "4a", 0.1069, 0.3305, 0.8836], ["P", "4a", 0.1217, 0.076, 0.6005], ["O", "4a", 0.0054, 0.3239, 0.718], ["O", "4a", 0.022, 0.41, 0.9677], ["O", "4a", 0.0228, 0.0026, 0.5528], ["O", "4a", 0.0278, 0.4249, 0.2717], ["O", "4a", 0.0454, 0.1574, 0.5141], ["O", "4a", 0.0688, 0.2566, 0.9868], ["O", "4a", 0.0794, 0.7198, 0.8882], ["O", "4a", 0.0995, 0.8529, 0.7323], ["O", "4a", 0.1283, 0.475, 0.5905], ["O", "4a", 0.141, 0.0972, 0.7804], ["O", "4a", 0.2036, 0.569, 0.0177], ["O", "4a", 0.214, 0.8538, 0.3596], ["O", "4a", 0.2372, 0.3296, 0.4908], ["O", "4a", 0.2477, 0.6149, 0.6307]]}}, "values": {"formation_energy_eV_per_atom": -2.165, "energy_above_hull_meV_per_atom": 0, "cohesive_energy_eV_per_atom": 5.08, "band_gap_eV": 4.15, "gap_is_direct": true, "least_direct_gap_eV": 4.15, "density_g_per_cm3": 3.78, "volume_Å3_per_atom": 12.85, "magnetic_order": "none", "formation_energy_with_spin_orbit_eV_per_atom": -2.162, "band_gap_with_spin_orbit_eV": 4.15, "least_direct_gap_with_spin_orbit_eV": 4.15, "dimensions_of_bonding": 3, "is_polar": true, "nearest_neighbours_Å": {"P–O": 1.48, "Sb–O": 1.94, "In–O": 2.09}, "neighbours": {"In": "6 O at 2.09 to 2.19 Å [InO₆ octahedron, angles 85 to 98°]", "Sb": "6 O at 1.94 to 1.97 Å [SbO₆ octahedron, angles 84 to 96°]", "P1, P2, P3 and P4": "4 O at 1.48 to 1.61 Å", "O1, O4, O7, O9, O11 and O13": "1 P at 1.53 to 1.57 Å and 1 Sb at 1.94 to 1.97 Å (P–O–Sb 134 to 148°)", "O2 and O5": "2 P at 1.57 to 1.61 Å (138 to 139° apart)", "O3, O6, O8, O10, O12 and O14": "1 P at 1.48 to 1.50 Å and 1 In at 2.09 to 2.19 Å (P–O–In 137 to 151°)"}, "lowest_mixture_of_other_formulas": [{"formula": "InSb3(PO4)6", "space_group": "Pc", "share_of_atoms": 0.567, "formation_energy_eV_per_atom": -2.08, "structure_is_from": "the Materials Project"}, {"formula": "InP3O9", "space_group": "Cc", "share_of_atoms": 0.433, "formation_energy_eV_per_atom": -2.269, "structure_is_from": "the Materials Project"}], "energy_above_that_mixture_meV_per_atom": -3}, "notes_on_the_results": {"notes": ["Through its 6 O, In shares corners with 6 P. Through its 6 O, Sb shares corners with 6 P. Through their 4 O, P1 and P2 each share corners with 1 In, 2 Sb and 1 P (P–O–P 138 to 139°). Through their 4 O, P3 and P4 each share corners with 2 In, 1 Sb and 1 P (P–O–P 138 to 139°).", "The formation energy is relative to tetragonal In, rhombohedral Sb, black P (measured enthalpies usually start from red P or else from white P, which lies higher) and O₂ molecules.", "The relaxed crystal is itself among the listed phases, one from the Materials Project, and the Materials Project or the COD lists a sample in its space group.", "No moments survive from a start with parallel spins.", "The band gap is direct, at Γ."]}, "run_times": {"relaxation_and_ground_state": ["The learned potential PET-MAD, first guess at the structure, which DFT may not use (80 atoms): 30 s on 4 vCPUs (AMD EPYC).", "r²SCAN single point, 3 runs (80 atoms): from 12 s (8 k-points) to 64 s (48 k-points) on 16 vCPUs (AMD EPYC), summing to 1.7 min.", "r²SCAN relaxation (80 atoms, 8 k-points, 7 steps): 39 s on 16 vCPUs (AMD EPYC).", "r²SCAN single point with band energies, 2 runs (80 atoms, 8 k-points): 28 s (bands at 4 k-points) and 73 s (bands at 33 k-points) on 16 vCPUs (AMD EPYC).", "r²SCAN+SOC single point with band energies (80 atoms, 8 k-points, bands at 11 k-points): 3.5 min on 16 vCPUs (AMD EPYC).", "Together these used 2.0 vCPU-hours."]}}